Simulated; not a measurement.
{"material": "amorphous Ge₃₄Se₃₀Te₂₆S₁₀", "nominal_atomic_percent": {"Ge": 34.0, "S": 10.0, "Se": 30.0, "Te": 26.0}, "how_its_cells_were_made": "A learned potential (a NEP) cooled 6 melts of about 100 atoms (starting temperature 1200 K) at 0.7 K/ps, under 0.3 GPa, and another, PET-MAD, annealed them. VASP, in r²SCAN+rVV10 without spin, then relaxed each glass's atoms and volume at 0 K. The melts were cooled under a load, which was chosen to bring six trial glasses near their measured densities. So fast a quench leaves more disorder than a real glass has, and the composition may really crystallise or unmix.", "cell": "Number 5 of 6. One cell's values scatter about the glass's.", "atoms_in_the_cell": {"Ge": 34, "S": 10, "Se": 30, "Te": 26}, "structure": {"method": "A learned potential's quench, last relaxed in r²SCAN+rVV10 by our DFT code.", "cubic_cell_side_angstrom": 14.58, "positions_angstrom": {"Ge": [[2.67, 5.58, 13.11], [8.71, 4.62, 2.31], [4.84, 6.79, 13.11], [12.01, 5.33, 1.3], [10.35, 1.23, 12.11], [3.89, 13.31, 13.2], [0.44, 11.17, 9.14], [5.9, 10.09, 14.42], [3.53, 5.09, 5.86], [0.78, 13.71, 0.97], [8.69, 11.39, 12.5], [14.17, 8.04, 0.19], [13.58, 2.49, 11.5], [12.1, 11.5, 11.05], [2.81, 8.21, 4.41], [1.67, 8.29, 7.63], [12.77, 13.44, 3.42], [2.45, 5.94, 2.31], [10.09, 7.71, 0.46], [6.92, 1.05, 13.25], [2.01, 13.27, 6.89], [6.57, 6.82, 10.6], [5.96, 3.48, 4.08], [4.62, 10.84, 3.08], [4.41, 1.16, 9.53], [12.28, 3.67, 8.69], [12.67, 7.91, 8.57], [7.13, 3.3, 10.71], [11.36, 11.98, 14.27], [1.62, 12.14, 2.69], [9.01, 1.83, 4.55], [3.55, 1.55, 6.1], [9.09, 13.3, 4.73], [7.05, 14.23, 11.18]], "S": [[1.54, 0.97, 2.09], [6.93, 6.02, 12.65], [7.47, 9.57, 12.91], [0.9, 8.95, 5.68], [4.06, 3.38, 7.27], [0.28, 7.17, 8.89], [5.68, 2.71, 12.32], [5.28, 5.55, 4.49], [8.75, 12.8, 14.08], [10.68, 10.22, 12.32]], "Se": [[5.16, 7.96, 0.6], [8.0, 0.17, 3.2], [4.83, 9.56, 5.03], [6.65, 11.14, 1.82], [6.21, 4.92, 9.2], [8.39, 8.13, 9.82], [10.99, 7.32, 2.84], [0.81, 13.47, 9.14], [4.45, 1.69, 3.91], [7.56, 3.2, 5.8], [4.56, 8.02, 11.06], [14.08, 10.23, 11.11], [1.31, 0.99, 6.1], [14.53, 12.12, 4.37], [10.08, 0.41, 6.16], [12.98, 13.89, 1.07], [4.48, 14.31, 7.4], [3.7, 13.03, 3.47], [12.26, 2.13, 13.44], [9.6, 5.18, 0.17], [7.08, 1.25, 9.31], [6.7, 3.48, 1.84], [2.54, 10.2, 8.79], [8.9, 1.83, 14.13], [12.25, 6.84, 13.87], [12.34, 13.43, 12.35], [3.89, 10.96, 13.45], [4.71, 13.48, 10.88], [10.43, 3.22, 3.23], [8.29, 12.39, 10.35]], "Te": [[11.2, 11.77, 8.64], [13.23, 10.38, 7.28], [2.24, 3.94, 0.42], [10.8, 11.75, 3.55], [12.79, 1.25, 4.5], [3.98, 7.14, 7.39], [12.52, 1.21, 9.47], [1.61, 4.34, 4.32], [2.42, 9.76, 2.0], [13.67, 4.29, 6.59], [13.04, 4.95, 10.83], [2.49, 4.53, 10.73], [9.8, 4.42, 8.44], [13.66, 10.48, 0.61], [5.22, 0.1, 0.36], [8.51, 6.9, 3.54], [8.21, 7.51, 7.3], [7.27, 11.79, 5.76], [12.06, 6.47, 6.27], [1.38, 7.85, 12.92], [14.16, 2.36, 2.35], [1.64, 2.11, 11.65], [14.46, 6.89, 2.48], [9.16, 9.68, 6.02], [9.63, 3.98, 11.2], [1.27, 13.48, 12.98]]}}, "density": {"method": "The volume that VASP's r²SCAN+rVV10 gave after the learned potential's quench.", "known_error": "It was about 4% under the measured density in 32 chalcogenide glasses and films.", "g_per_cm3": 4.54}, "thermal_conductivity": {"method": "Calculated by the harmonic theory of Allen and Feldman, in r²SCAN+rVV10 without spin, by our plane-wave PAW DFT code. That relaxed the cell's atoms again at its volume, to 0.003 eV/Å, and found its force constants by perturbation theory, at 300 eV and Γ. They were interpolated to 4×4×4 wavevectors, with the long-ranged forces of the Born charges. A mode's diffusivity sums its couplings to the others by the heat flux, and we gave that sum's delta function a Gaussian's standard deviation of 0.4 meV, which is four spacings of the lower half of the modes. The modes have Bose–Einstein statistics, and the structure is frozen at every temperature. Anharmonicity, the long free paths of sound waves, any electrons' heat and a film's interfaces are left out.", "known_error": "It usually reads low, and it failed its check on changes. For about 35 chalcogenide glasses and films at room temperature, it gave a median of about 0.75 of the measured value, and 0.6 to 1.15 for eight in ten. Most bulk selenides read about 0.7, as did Ge₂Sb₂Te₅, the best-measured film, while one laboratory's films and two Te-rich glasses mostly read high. It followed the changes among bulk Ge–Ga–Se glasses, but among like tellurides it did worse than assuming none. Other temperatures are unchecked, and many such glasses soften or crystallise below 600 K.", "at_300_k_w_per_m_k": 0.146, "along_x_y_and_z_at_300_k_w_per_m_k": [0.169, 0.146, 0.124], "by_temperature_w_per_m_k": {"100 K": 0.134, "150 K": 0.141, "200 K": 0.144, "250 K": 0.145, "300 K": 0.146, "400 K": 0.147, "500 K": 0.148, "600 K": 0.148}}, "dielectric_response": {"method": "Perturbation theory in r²SCAN+rVV10 by our DFT code, on one shifted k-point, with the ions' part from the harmonic modes at Γ. One soft mode can dominate that part in a cell.", "known_error": "These weren't checked against measurements, and defect levels in a quenched cell's gap can inflate them. In 99 chalcogenide cells the electronic constant was a median 6% above that of a method in VASP, and the static one 9%.", "electronic_dielectric_constant": 9.02, "static_dielectric_constant": 14.8, "mean_born_charges_e": {"Ge": 2.34, "S": -1.95, "Se": -1.54, "Te": -0.53}}, "run_times": ["r²SCAN+rVV10 relaxation, perturbation theory with a field and Allen–Feldman sums in our DFT code (100 atoms): 1,053 s on 16 vCPUs (AMD EPYC)."]}